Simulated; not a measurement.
{"formula": "Li2MgSi", "space_group": "P-43m", "property": "point defect", "of": {"defect": "interstitial H"}, "method": {"name": "DD-RSH-CAM supercell at one k-point, with the atoms held where r²SCAN left them after a search in PBEsol, and corrected for its size", "program": "VASP 6.6.1, with our DFT code for the band gap and the permittivities, our DFT code for the step to the valence-band top, and pydefect 0.10.1 for the correction", "known_error": "Hydrogen's levels were 0.13 eV from measured ones on average in eight semiconductors. Any check of this hybrid's levels against measurement, here or in the notes, used r²SCAN's step from the supercell's highest filled level to the valence-band top. None was repeated with the hybrid's own step, which is used here. That step is calculated in our DFT code, and is taken to be the same in VASP."}, "notes": ["Only its likeliest places were calculated, so a lower one may have been missed. Only the nearest neighbours are listed, so longer bonds may be left out.", "The remaining notes are on the crystal's structure and ground state.", "A real form can lie above another if it is made at high pressure or temperature. DFT can also misrank two forms, as r²SCAN puts rutile above anatase, and hcp Co above bcc."], "caution": "Some of these results are doubtful; see the notes after them.", "structure": {"cell": {"a": 6.348}, "sites": [["Li", "1a", 0, 0, 0], ["Li", "3d", 0.5, 0, 0], ["Li", "4e", 0.227, 0.227, 0.227], ["Mg", "1b", 0.5, 0.5, 0.5], ["Mg", "3c", 0, 0.5, 0.5], ["Si", "4e", 0.7526, 0.7526, 0.7526]], "relaxed_in": "r²SCAN", "starting_structure": "a calculated one from the Materials Project"}, "values": {"host_band_gap_eV": 0.44, "stable_charges": [1, -1], "further_charges_may_be_stable": true, "transition_levels": [{"charges": "+1/-1", "above_valence_band_eV": 0.07, "below_conduction_band_eV": 0.37}]}, "ground_state": {"method": "r²SCAN", "program": "our DFT code", "energy_above_hull_meV_per_atom": 7, "magnetic_order": "none"}, "notes_on_the_results": {"notes": ["Those differ slightly, which adds to the error of any difference between the runs, and can by itself fail a check.", "Charges from +1 to −1 were calculated, in a supercell of 64 atoms whose images lie 11.0 Å apart. There, at one mean-value k-point, away from Γ, VASP relaxed ten defect structures with PBEsol, and then, with r²SCAN, the best at each charge that the defect held. A relaxation stops, often at its first step in the second functional, once it is predicted to gain under 4 meV more in the first or 8 meV in the second, and that gain is counted. One that runs out of steps may have up to 50 meV left. The size correction (after Kumagai and Oba) uses a static permittivity of 25, from our DFT code's perturbation theory with r²SCAN. That functional gives this crystal a direct gap of only 0.46 eV, so the permittivity is a rough one, from a coarse k-mesh that avoids the points of high symmetry.", "VASP then ran DD-RSH-CAM on two of the defect's structures and on the perfect cell, with the atoms held. Those are the states that were stable in r²SCAN or might become so, and the hybrid hasn't tested any other charge. The valence-band top is the perfect cell's highest level, moved by DD-RSH-CAM's own step from its k-point to the true top, and the gap of 0.4 eV is DD-RSH-CAM's by our DFT code. The step from the perfect cell's highest filled level to the valence-band top is 0.61 eV, by two DD-RSH-CAM runs in our DFT code on r²SCAN's structures: the perfect supercell at its one k-point, and the crystal's own cell on a k-mesh. Having only one k-point shifts that level, usually downwards through the exact exchange, and counting the step from it cancels that error. DD-RSH-CAM's share of exact exchange falls from 100% at short range to 7% at long range, which is the inverse of the crystal's electronic permittivity, and is half way between at 0.4 Å.", "As the Fermi level rises through the gap, the defect's charge goes from +1 to −1. (+1/−1) lies 0.07 eV above the valence-band top and 0.37 eV below the conduction-band bottom. It takes more than one electron at once, but there the charge 0 lies 0.07 eV higher by a hydrogen-like estimate, so near that a negative U isn't shown.", "Counting from the valence-band top, the study from r²SCAN's energies, in HSE06's gap of 0.5 eV, has (+1/−1) at 0.18 eV. That puts (+1/−1) 0.32 eV below HSE06's conduction-band bottom.", "At a charge of +1, it has 1 Si at 1.58 Å. At a charge of −1, it has 1 Li at 1.66 Å and 1 Mg at 2.00 Å, and one Li atom has moved 0.8 Å away from it.", "The level (+1/−1) lies so near the valence-band top that the charge +1 may not be stable.", "The remaining notes are on the crystal's structure and ground state.", "The crystal lies 7 meV per atom above another structure of this formula, one from our own calculations in space group P6_3mc.", "In r²SCAN, a gap as narrow as this crystal's is often half the real one, or less."]}, "run_times": {"this_property": ["Our DFT code, r²SCAN DFPT permittivity and Born charges with their ground state (16 atoms, 256 k-points, 18×18×18 k-mesh for the density and further k-points of its own for the field's response): 50 s on 16 vCPUs (AMD EPYC).", "Our DFT code, RPA@r²SCAN dielectric matrix at one q-point with its ground state (16 atoms, 4 k-points, 1,067 empty bands, 150 eV screening cutoff): 22 s on 16 vCPUs (AMD EPYC).", "Our DFT code, DD-RSH-CAM single point (16 atoms, 54 k-points): 25 s on 16 vCPUs (AMD EPYC).", "Our DFT code, DD-RSH-CAM's screened stand-in single point with band energies (16 atoms, 54 k-points, bands at 2 k-points): 50 s on 16 vCPUs (AMD EPYC).", "Our DFT code, r²SCAN single point (16 atoms, 54 k-points): 8 s on 4 vCPUs (AMD EPYC).", "Our DFT code, HSE06 single point with band energies (16 atoms, 54 k-points, bands at 2 k-points): 37 s on 16 vCPUs (AMD EPYC).", "Our DFT code, r²SCAN single point with band energies (16 atoms, 5×5×5 k-mesh, bands at 4 k-points): 8 s on 4 vCPUs (AMD EPYC).", "Our DFT code, r²SCAN DFPT permittivity and Born charges with their ground state (16 atoms, 32 k-points): 2.0 min on 4 vCPUs (AMD EPYC).", "Our DFT code, r²SCAN DFPT Γ-point phonons with their ground state (16 atoms, 32 k-points): 2.8 min on 16 vCPUs (AMD EPYC).", "pydefect, finite-size charge corrections, 12 runs: 2 to 3 s each on 4 vCPUs (AMD EPYC), summing to 28 s.", "Our DFT code, DD-RSH-CAM single point of the perfect supercell for the step to the valence-band top (64 atoms, 1 k-point): 12 s on 16 vCPUs (Intel Xeon).", "Our DFT code, DD-RSH-CAM single point with band edges for the step to the valence-band top (16 atoms, 64 k-points): 17 s on 16 vCPUs (Intel Xeon).", "Its runs, timed or not, include those on the perfect crystal, and the semilocal search for the defect's structures."]}}